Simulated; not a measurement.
{"formula": "BiRh2O5", "space_group": "Pnma", "property": "electric field gradients and quadrupole couplings", "method": {"name": "r²SCAN", "program": "dft", "known_error": "In our tests on 74 crystals, 83 quadrupole couplings of various elements lay typically 10% from the measured ones, and within 25% four times in five, though small ones can be far off."}, "notes": ["The gradients are for atoms at rest. Vzz is the tensor's principal value of largest size. A coupling is the size of eQVzz/h, for the isotope's tabulated quadrupole moment Q (Stone, IAEA, INDC(NDS)-0833, 2021, and for Bi arXiv:2503.19488). A site's number counts its element's sites in the structure's order. The gradients are calculated with harder PAW data than usual, which can change the gradients at elements other than Bi by about a tenth.", "Spin–orbit coupling is left out, which can move the gradients at and beside Bi. In our tests it moved some heavy elements' by next to nothing, and Bi's in Bi₂Se₃ by over half."], "caution": "Some of these results are doubtful; see the notes after them.", "values": {"sites": {"Bi": {"Vzz_1e21_V_per_m2": -24.6, "asymmetry": 0.63, "Vzz_axis": "at 14° to its shortest bond (to O)", "isotope": "209Bi", "quadrupole_coupling_size_MHz": 251, "highest_NQR_line_MHz": 40.5}, "Rh": {"Vzz_1e21_V_per_m2": -2.22, "asymmetry": 0.94}, "O1": {"Vzz_1e21_V_per_m2": -9.13, "asymmetry": 0.41, "isotope": "17O", "quadrupole_coupling_size_MHz": 5.65, "highest_NQR_line_MHz": 1.65}, "O2": {"Vzz_1e21_V_per_m2": -7.21, "asymmetry": 0.45, "isotope": "17O", "quadrupole_coupling_size_MHz": 4.46, "highest_NQR_line_MHz": 1.29}, "O3": {"Vzz_1e21_V_per_m2": -6.96, "asymmetry": 0.48, "isotope": "17O", "quadrupole_coupling_size_MHz": 4.31, "highest_NQR_line_MHz": 1.24}}}, "structure": {"cell": {"a": 7.125, "b": 10.056, "c": 5.131}, "sites": [["Bi", "4c", 0.2422, 0.25, 0.2229], ["Rh", "8d", 0.0789, 0.559, 0.2505], ["O", "4c", 0.379, 0.25, 0.605], ["O", "8d", 0.0212, 0.1175, 0.4033], ["O", "8d", 0.1679, 0.0487, 0.9327]], "relaxed_in": "r²SCAN", "starting_structure": "a guess, made by putting other elements into another crystal's structure, and relaxing or resizing it with learned potentials"}, "ground_state": {"method": "r²SCAN", "program": "dft", "energy_above_hull_meV_per_atom": 0, "magnetic_order": "none"}, "notes_on_the_results": {"notes": ["By Löwdin's projections, Bi's p orbital along the axis of Vzz holds 0.56 electrons, and the two across it 0.52 each on average. These counts move charge from anions to cations, so they compare only between sites with like neighbours, and to about 0.03 electron. In our tests an imbalance of under 0.2 electron followed the gradient poorly.", "At Rh, O1, O2 and O3, a coarser mesh of k-points may change the gradient by up to a quarter, or by 0.04 × 10²¹ V/m² where it is small.", "Where the asymmetry is near 1, Vzz's sign and axis say little.", "The remaining notes are on the crystal's structure and ground state.", "The ground state's Fermi level lies about 0.4 eV below a gap of about 0.9 eV, with 4 holes between them for every 32 atoms."]}, "run_times": {"this_property": ["r²SCAN single point with electric field gradients, 2 runs (32 atoms, 800 eV cutoff): 18 s (140 k-points) and 1.7 min (280 k-points) on 16 vCPUs.", "r²SCAN single point (32 atoms, 240 k-points): 57 s on 16 vCPUs (Intel Xeon).", "Together these used 47 vCPU-minutes."]}}